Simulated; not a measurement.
{"formula": "CuZrTe2", "space_group": "P2_1/m", "property": "plasma frequency and Fermi velocity", "method": {"name": "r²SCAN+rVV10", "program": "The DFT code and BoltzTraP2 26.3.1", "known_error": "In our tests on 28 metals, its plasma frequencies missed the measured ones by 13% in the median and were mostly too high, most of all in the magnets Fe and FeSn, at 1.7 and 2.6 times the measured."}, "notes": ["BoltzTraP2 interpolated the bands from 271 irreducible k-points. The sums over the Fermi surface are at 300 K, without spin–orbit coupling, averaged over magnetic domains. The plasma frequency is Drude's, unscreened. All electrons are taken to have one mean free path λ, which isn't calculated. Correlations that make electrons heavier are left out.", "These are the figures of the magnetic order that is given, and can change much with that order."], "caution": "The crystal's structure or ground state is in some doubt; see the notes after the results.", "structure": {"cell": {"a": 7.066, "b": 4, "c": 7.407, "beta": 109.02}, "sites": [["Cu", "2e", 0.1022, 0.25, 0.0936], ["Zr", "2e", 0.2989, 0.25, 0.5064], ["Te", "2e", 0.002, 0.25, 0.7253], ["Te", "2e", 0.4931, 0.25, 0.2192]], "relaxed_in": "r²SCAN+rVV10", "starting_structure": "a calculated one from the Alexandria database"}, "values": {"plasma_frequency_eV": 2.15, "rms_fermi_velocity_1e5_m_per_s": 3.58, "resistivity_times_mean_free_path_1e-16_ohm_m2": 40.4, "lowest_plasma_frequency_eV": 1.39, "highest_plasma_frequency_eV": 3.05, "resistivity_times_mean_free_path_along_best_axis_1e-16_ohm_m2": 21.3, "resistivity_times_mean_free_path_along_worst_axis_1e-16_ohm_m2": 90.3}, "ground_state": {"method": "r²SCAN+rVV10", "program": "dft", "energy_above_hull_meV_per_atom": 93, "magnetic_order": "antiferromagnetic"}, "notes_on_the_results": {"notes": ["The plasma frequency is 3.05 eV along b, 1.60 along a and 1.39 normal to the ab plane, with a root mean square of 2.15. On their own k-mesh, these sums have 0.34 states per eV and atom at the Fermi level.", "The resistivity times λ is 21.3 × 10⁻¹⁶ Ω m² along b, 62.3 at 6° from a and 90.3 at 6° from the normal to the ab plane, with a harmonic mean of 40.4.", "The remaining notes are on the crystal's structure and ground state.", "DFT often gives a metal weak moments that the real one lacks, so this one's may not be real.", "In its magnetic order, a distortion strains the crystal by up to 0.4% and shifts atoms by up to 0.06 Å, which is averaged out in the structure that is given."]}, "run_times": {"this_property": ["r²SCAN+rVV10 single point with band energies, 3 runs (16 atoms, 240 k-points, spin-polarised): from 74 s (bands at 106 k-points) to 1.7 min (bands at 320 k-points) on 16 vCPUs (AMD EPYC), summing to 4.4 min.", "BoltzTraP2, band interpolation and Boltzmann transport, 2 runs (16 atoms, 12 bands): 2 s (106 irreducible k-points) and 3 s (271 irreducible k-points) on 4 vCPUs (AMD EPYC).", "Together these used 71 vCPU-minutes."]}}